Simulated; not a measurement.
{"material": "amorphous SiO₂/largely crystalline HfO₂ with an oxide layer of Pm, at 3.6×10¹⁴ cations/cm²", "family": "thinner and thicker dipole layers between amorphous silica and largely crystalline hafnia", "design": {"dopant": "Pm", "codopant": null, "share": 50, "cations": 4}, "added_cations_1e14_per_cm2": {"Pm": 3.63}, "method": "Learned potentials made this structure. NEP89 quenched the two films, and PET-MAD relaxed them, and then, with every mass set to 25 u, melted the middle of the stack at 5000 K, held it at 3200 K for 4.5 ps, cooled it to 1400 K in 9 ps and then to 100 K, and relaxed it. r²SCAN in our DFT code at 500 eV (PAW, Γ point, dipole correction) then relaxed it for up to 12 steps, towards 0.12 eV/Å. Atoms tagged 0 stayed where the potentials put them, and those tagged 2 moved as one body. The undoped stacks' and crystalline oxides' values were calculated beforehand in our DFT code, with the same PAW files. A threshold shift is the vacuum step of a blank, which is the same stack with a layer of HfO₂, less this stack's. The learned potential is poor for open 4f shells, so it melted La in place of Pm, and only the DFT relaxation tells the two apart. There Pm is trivalent, with its 4f electrons held in the core, so their levels are left out of the gap. The blank's layer has as many cations as this one. What HSE06 adds to the blank is taken from a blank with eight. No cell was tested for whether bonds still join the silica to the hafnia.", "check_against_measurements": "At this dose the method failed its check. With La, Al and Y, mean shifts from the blank were 0.165 V off, where predicting no shift gives 0.166, though the three came out in the measured order. From the stack with no layer, which wasn't the check's zero, they were 0.05 V off. The measured values were interpolated or scaled from other doses, and the other elements and quantities are unchecked at this one. No measured shift was compared for Pm.", "limits": "There is no silicon channel, gate metal or fixed charge, and the layer was put at the interface by hand. The potentials have no explicit long-range electrostatics. PET-MAD's energies favour large dipoles more than r²SCAN's do, so it probably exaggerates differences between layers. The slab's free faces can set its gap. The melt's height is fixed by an assumed volume for each oxide, which the added thickness mostly repeats.", "note": "This is one small glass. Its step scatters from glass to glass by 0.6 to 1.2 V, depending on the layer, so only the mean of many is a prediction. A state's shares are as our DFT code divides it among the atoms, and another division would give other shares.", "caution": "Some of these results are doubtful; see the notes after them.", "zero_of_the_shifts": "The blank only adds HfO₂ to HfO₂, which should shift nothing, yet its vacuum step lies 0.21 ± 0.05 V from that of the stack with no layer, for an unknown cause. So the zero of these shifts is unsure by about that much, and those from the blank were mostly more negative than the measured ones.", "threshold_shift_of_all_cells_V": {"mean": -0.421, "standard_error": 0.082, "cells": 128, "mean_from_the_stack_with_no_layer": -0.207}, "r2SCAN": {"vacuum_step_hafnia_less_silica_eV": -0.325, "slab_gap_eV": 4.249, "highest_filled_state_shares": {"Si": 0.0, "O": 0.95, "Hf": 0.05, "Pm": 0.01}, "lowest_empty_state_shares": {"Si": 0.02, "O": 0.47, "Hf": 0.47, "Pm": 0.04}, "threshold_shift_V": -1.021, "largest_force_left_eV_per_angstrom": 0.097, "dopants": {"Pm": {"effective_coordination_number": 5.55, "oxygen_bond_angstrom": 2.377, "share_of_its_oxygens_on_Si": 0.55, "share_of_its_oxygens_on_Hf": 0.6}}, "Si_O_Si_bridges": 44, "oxygens_on_one_Si": 8, "O_O_bonds": 0}, "structure_from_the_learned_potentials": {"cell_angstrom": [10.5, 10.5, 28.0], "elements": "Si O Si O O Si Si O Si O O O O Si O Si O O O O Si O Si O O Si Si Si O O O O Si O O Si O O O Si O O O Si O Si O O O O O O O Si Si O O O O O O O Si Si Si O Si O O Si O O Hf Hf Hf Hf Hf O O O Hf Hf O Hf Hf O O O O O O Hf O O O O O O Hf Hf O Hf O O O O O O Hf O O O Hf O Hf O Hf Hf O O O O O Hf O Hf O O O O O Hf Hf O Hf Hf O O O O O O O O Pm O Pm Pm O O O O Pm O", "tags": "1111001010010000000001011110000101010010101000101011001100011111111100112221222221112211211212121111121211121212221211212212121212211221211121221111111111", "positions_angstrom": [[7.88, 5.166, 8.961], [5.326, 3.662, 11.247], [4.085, 0.0, 13.084], [9.713, 10.043, 12.399], [0.617, 8.298, 5.955], [5.634, 7.336, 8.635], [6.789, 4.249, 11.582], [6.863, 6.361, 9.085], [9.576, 8.582, 11.696], [8.092, 10.269, 8.031], [0.619, 5.64, 6.09], [4.816, 8.002, 9.866], [3.835, 1.949, 5.464], [0.667, 4.243, 6.92], [4.625, 6.351, 7.809], [8.202, 0.136, 6.436], [4.425, 3.103, 7.706], [7.179, 9.641, 5.624], [0.771, 4.534, 8.519], [8.822, 2.155, 8.665], [4.677, 1.736, 8.544], [7.845, 4.318, 10.361], [8.435, 2.931, 7.298], [2.296, 9.15, 10.071], [7.367, 3.391, 12.82], [0.02, 6.029, 12.341], [4.168, 2.51, 11.459], [1.352, 7.004, 6.55], [7.817, 1.752, 6.313], [5.42, 7.312, 5.463], [9.778, 3.491, 6.598], [10.147, 8.696, 10.181], [3.579, 0.453, 6.107], [9.698, 2.16, 12.381], [2.006, 3.444, 6.488], [3.524, 8.333, 10.816], [9.753, 10.49, 5.956], [1.272, 7.04, 8.184], [3.047, 6.999, 11.548], [5.799, 8.831, 6.029], [4.048, 9.382, 11.942], [2.869, 7.014, 6.002], [4.797, 1.377, 12.486], [7.788, 0.97, 9.079], [6.238, 1.427, 8.868], [0.658, 9.84, 6.452], [6.449, 5.772, 12.048], [2.009, 0.063, 5.898], [9.25, 5.972, 8.658], [0.725, 9.852, 8.061], [8.22, 0.686, 10.622], [6.71, 7.271, 14.013], [3.978, 0.544, 7.685], [3.627, 3.347, 6.31], [7.558, 6.754, 12.747], [0.43, 0.638, 10.406], [5.976, 8.555, 7.622], [4.214, 4.76, 5.711], [7.401, 4.099, 7.821], [1.068, 5.195, 13.194], [8.076, 7.993, 11.799], [3.93, 1.852, 9.995], [8.607, 2.644, 13.579], [0.322, 5.976, 9.095], [9.65, 0.85, 11.404], [2.954, 3.244, 12.201], [0.845, 9.711, 9.648], [0.127, 7.681, 12.582], [4.566, 9.791, 5.546], [4.319, 6.324, 6.206], [2.662, 0.467, 13.694], [0.309, 5.932, 10.719], [7.164, 4.349, 21.005], [9.752, 2.596, 22.104], [4.501, 9.598, 22.097], [3.17, 4.069, 17.025], [9.754, 9.596, 22.101], [8.605, 0.85, 22.529], [5.755, 6.097, 20.521], [3.033, 6.098, 20.716], [1.918, 4.349, 21.008], [6.094, 6.028, 18.297], [9.35, 3.584, 14.664], [0.468, 2.602, 18.326], [9.751, 6.095, 22.103], [5.795, 4.352, 22.48], [9.401, 8.918, 15.305], [3.478, 4.001, 15.012], [0.545, 7.851, 22.47], [1.495, 9.122, 16.709], [7.924, 1.379, 14.289], [1.918, 7.849, 21.0], [2.233, 5.969, 16.974], [8.603, 4.349, 22.532], [4.54, 9.313, 17.278], [0.544, 4.344, 22.478], [0.138, 0.826, 14.978], [1.286, 0.794, 18.799], [3.066, 7.843, 17.071], [5.435, 8.233, 15.265], [6.873, 3.324, 16.524], [7.167, 7.844, 21.002], [1.511, 2.946, 16.622], [3.03, 2.601, 20.72], [6.749, 0.985, 18.947], [9.37, 2.147, 17.12], [6.98, 8.599, 16.422], [0.506, 2.591, 20.522], [5.937, 2.786, 18.327], [8.285, 6.095, 20.71], [1.907, 7.828, 18.862], [5.752, 2.607, 20.52], [7.168, 0.849, 21.002], [3.03, 9.6, 20.708], [0.467, 9.439, 18.437], [5.794, 0.85, 22.469], [8.872, 0.449, 15.976], [6.316, 9.714, 18.067], [8.604, 7.842, 22.529], [9.89, 7.6, 18.461], [8.28, 2.601, 20.715], [3.354, 7.853, 22.527], [9.134, 9.865, 17.708], [4.501, 2.6, 22.106], [4.903, 6.799, 16.801], [1.915, 0.849, 21.002], [9.999, 6.012, 16.415], [3.354, 0.847, 22.528], [8.936, 5.826, 12.81], [0.503, 9.6, 20.516], [5.795, 7.849, 22.473], [8.776, 7.662, 16.78], [8.71, 4.235, 16.627], [3.354, 4.352, 22.537], [4.503, 6.099, 22.106], [0.594, 5.948, 18.255], [5.754, 9.595, 20.513], [6.916, 7.867, 18.854], [7.136, 4.348, 18.915], [4.383, 2.305, 17.132], [0.51, 6.094, 20.523], [1.81, 4.217, 18.847], [0.544, 0.844, 22.476], [8.277, 9.596, 20.72], [5.617, 1.876, 15.141], [6.824, 0.545, 16.496], [3.408, 5.448, 13.115], [1.068, 9.262, 14.45], [7.547, 5.958, 16.867], [3.369, 7.889, 14.99], [5.108, 10.022, 14.266], [4.665, 4.54, 18.333], [1.38, 2.652, 14.281], [9.809, 4.349, 18.337]]}, "structure_after_r2SCAN": {"cell_angstrom": [10.5, 10.5, 28.0], "elements": "Si O Si O O Si Si O Si O O O O Si O Si O O O O Si O Si O O Si Si Si O O O O Si O O Si O O O Si O O O Si O Si O O O O O O O Si Si O O O O O O O Si Si Si O Si O O Si O O Hf Hf Hf Hf Hf O O O Hf Hf O Hf Hf O O O O O O Hf O O O O O O Hf Hf O Hf O O O O O O Hf O O O Hf O Hf O Hf Hf O O O O O Hf O Hf O O O O O Hf Hf O Hf Hf O O O O O O O O Pm O Pm Pm O O O O Pm O", "tags": "1111001010010000000001011110000101010010101000101011001100011111111100112221222221112211211212121111121211121212221211212212121212211221211121221111111111", "positions_angstrom": [[7.92, 5.2, 8.931], [5.539, 3.662, 11.032], [4.286, 0.138, 12.936], [9.838, 10.029, 12.307], [0.617, 8.298, 5.955], [5.634, 7.336, 8.635], [6.943, 4.252, 11.523], [6.863, 6.361, 9.085], [9.734, 8.556, 11.63], [8.092, 10.269, 8.031], [0.619, 5.64, 6.09], [4.864, 7.982, 9.871], [3.835, 1.949, 5.464], [0.667, 4.243, 6.92], [4.625, 6.351, 7.809], [8.202, 0.136, 6.436], [4.425, 3.103, 7.706], [7.179, 9.641, 5.624], [0.771, 4.534, 8.519], [8.822, 2.155, 8.665], [4.677, 1.736, 8.544], [8.022, 4.371, 10.33], [8.435, 2.931, 7.298], [2.414, 9.182, 10.035], [7.528, 3.382, 12.763], [0.218, 6.04, 12.328], [4.286, 2.666, 11.379], [1.352, 7.004, 6.55], [7.817, 1.752, 6.313], [5.42, 7.312, 5.463], [9.778, 3.491, 6.598], [10.302, 8.655, 10.127], [3.579, 0.453, 6.107], [9.885, 2.197, 12.176], [2.006, 3.444, 6.488], [3.625, 8.394, 10.835], [9.753, 10.49, 5.956], [1.272, 7.04, 8.184], [3.129, 7.147, 11.675], [5.799, 8.831, 6.029], [4.27, 9.538, 11.786], [2.869, 7.014, 6.002], [4.974, 1.541, 12.393], [7.788, 0.97, 9.079], [6.238, 1.427, 8.868], [0.658, 9.84, 6.452], [6.61, 5.752, 12.051], [2.009, 0.063, 5.898], [9.28, 6.021, 8.625], [0.725, 9.852, 8.061], [8.278, 0.656, 10.595], [7.068, 7.377, 13.894], [3.978, 0.544, 7.685], [3.627, 3.347, 6.31], [7.784, 6.719, 12.643], [0.53, 0.637, 10.326], [5.976, 8.555, 7.622], [4.214, 4.76, 5.711], [7.401, 4.099, 7.821], [1.281, 5.246, 13.201], [8.269, 7.906, 11.623], [3.93, 1.903, 9.982], [8.854, 2.646, 13.417], [0.345, 5.981, 9.091], [9.746, 0.832, 11.305], [3.125, 3.432, 12.144], [0.956, 9.705, 9.621], [0.302, 7.699, 12.543], [4.566, 9.791, 5.546], [4.319, 6.324, 6.206], [2.825, 0.551, 13.48], [0.42, 5.921, 10.702], [7.825, 4.246, 20.585], [10.412, 2.493, 21.683], [5.162, 9.496, 21.676], [3.712, 3.901, 16.727], [10.414, 9.493, 21.681], [9.266, 0.747, 22.109], [6.416, 5.994, 20.1], [3.694, 5.995, 20.296], [2.578, 4.246, 20.587], [6.598, 5.912, 17.916], [9.729, 3.536, 14.434], [0.96, 2.509, 17.94], [10.412, 5.992, 21.683], [6.456, 4.249, 22.06], [9.788, 8.88, 15.07], [4.134, 3.917, 14.742], [1.206, 7.748, 22.049], [1.979, 9.011, 16.275], [8.188, 1.336, 14.054], [2.579, 7.747, 20.58], [2.741, 5.854, 16.505], [9.264, 4.246, 22.111], [4.962, 9.28, 16.937], [1.205, 4.242, 22.057], [0.361, 0.833, 14.689], [1.869, 0.723, 18.369], [3.531, 7.727, 16.69], [5.843, 8.424, 15.035], [7.296, 3.389, 16.021], [7.828, 7.741, 20.581], [1.972, 2.859, 16.217], [3.691, 2.498, 20.299], [7.424, 0.865, 18.622], [9.744, 2.109, 16.874], [7.488, 8.864, 16.093], [1.167, 2.488, 20.101], [6.586, 2.572, 17.802], [8.946, 5.992, 20.289], [2.499, 7.735, 18.455], [6.413, 2.504, 20.1], [7.829, 0.746, 20.581], [3.691, 9.497, 20.288], [1.022, 9.393, 18.034], [6.455, 0.748, 22.048], [9.144, 0.415, 15.748], [6.719, 9.674, 17.812], [9.265, 7.739, 22.109], [10.471, 7.562, 18.147], [8.941, 2.498, 20.295], [4.015, 7.75, 22.106], [9.685, 9.86, 17.427], [5.162, 2.498, 21.686], [5.418, 6.848, 16.546], [2.576, 0.746, 20.582], [10.435, 5.984, 16.148], [4.015, 0.744, 22.107], [9.143, 5.796, 12.772], [1.164, 9.497, 20.096], [6.456, 7.746, 22.052], [9.188, 7.666, 16.587], [9.128, 4.248, 16.408], [4.015, 4.249, 22.116], [5.164, 5.997, 21.685], [1.125, 5.878, 17.863], [6.414, 9.492, 20.093], [7.561, 7.798, 18.396], [7.782, 4.216, 18.402], [4.854, 2.185, 16.816], [1.171, 5.991, 20.102], [2.392, 4.114, 18.436], [1.205, 0.741, 22.055], [8.938, 9.493, 20.299], [5.955, 2.037, 14.748], [7.085, 0.788, 16.351], [3.512, 5.699, 13.352], [1.287, 9.361, 14.175], [7.985, 5.985, 16.458], [3.887, 7.744, 14.598], [5.338, 10.203, 14.105], [5.261, 4.411, 17.937], [1.613, 2.646, 13.995], [10.391, 4.288, 18.031]]}, "notes_on_the_results": {"known_limit": "Where our DFT code holds a lanthanide's 4f shell in the core, it uses pslibrary's PAW files with an added f projector. That projector was set by agreement with VASP, so a repeat in VASP isn't wholly independent. "}, "run_times": ["melt and quench of 2 cells with the learned potential PET-MAD, 64 runs (154 atoms): 2,827 to 5,290 s each on 4 vCPUs (AMD EPYC).", "r²SCAN relaxation in our DFT code, 128 runs (154 atoms): 116 to 854 s each on 16 vCPUs (AMD EPYC, Intel Xeon).", "HSE06 single point in our DFT code, 4 runs (154 atoms): 492 to 603 s each on 16 vCPUs (AMD EPYC)."]}